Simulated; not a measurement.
{"material": "an amorphous solid of 14.7% Na₂O, 16.2% K₂O, 18.4% BaO, 50.7% P₂O₅ by moles", "nominal_atomic_percent": {"Ba": 3.79, "K": 6.71, "Na": 6.08, "O": 62.49, "P": 20.92}, "how_its_cells_were_made": "The learned potential PET-MAD-S 1.6 cooled 6 melts of about 101 atoms (starting temperature 2500 to 2800 K) at 55 to 62 K/ps, with its pressure corrected to DFT's, to 45% of their starting temperature, and then to 300 K in a few ps. VASP, in r²SCAN+rVV10 without spin, then relaxed each glass's atoms and volume at 0 K. Springs kept the hot anions from pairing. So fast a quench leaves more disorder than a real glass has, and the composition may really crystallise or unmix.", "cell": "Number 6 of 6. One cell's values scatter about the glass's.", "atoms_in_the_cell": {"Ba": 4, "K": 7, "Na": 6, "O": 63, "P": 21}, "structure": {"method": "A learned potential's quench, last relaxed in r²SCAN+rVV10 by our DFT code.", "cubic_cell_side_angstrom": 11.353, "positions_angstrom": {"Ba": [[2.97, 6.62, 2.08], [10.91, 9.26, 3.44], [0.37, 2.16, 2.22], [7.42, 8.6, 8.94]], "K": [[4.39, 3.04, 11.18], [3.54, 10.71, 2.35], [2.62, 7.34, 8.46], [1.03, 3.54, 6.77], [0.02, 10.61, 8.17], [3.62, 0.45, 8.13], [10.74, 6.8, 7.11]], "Na": [[6.27, 2.0, 6.26], [6.9, 1.45, 2.49], [7.89, 1.62, 9.75], [9.88, 4.84, 9.71], [7.45, 7.01, 4.77], [7.67, 9.61, 1.41]], "O": [[9.8, 6.07, 0.61], [10.05, 1.48, 0.26], [9.7, 10.75, 1.67], [6.13, 7.65, 6.66], [6.05, 9.81, 11.07], [1.22, 9.84, 1.3], [0.23, 1.71, 9.08], [4.69, 8.15, 9.73], [9.62, 0.71, 5.79], [7.29, 11.25, 5.47], [4.5, 2.84, 7.48], [2.84, 1.89, 4.97], [1.34, 8.99, 6.18], [5.38, 0.66, 0.85], [0.44, 6.88, 2.89], [1.37, 9.01, 10.19], [6.36, 4.79, 3.74], [10.2, 4.91, 2.81], [6.65, 10.68, 3.07], [3.93, 3.94, 4.01], [3.79, 8.52, 6.19], [8.5, 5.53, 5.99], [6.08, 3.34, 1.71], [4.45, 6.34, 4.35], [0.4, 3.66, 10.84], [9.91, 4.1, 7.56], [1.3, 4.54, 3.0], [1.13, 0.22, 4.02], [5.42, 4.56, 5.95], [7.99, 4.87, 1.82], [8.83, 7.09, 2.78], [2.19, 3.29, 9.49], [10.9, 8.27, 0.51], [2.46, 5.27, 11.09], [8.2, 9.16, 4.41], [1.73, 1.48, 11.22], [5.7, 9.39, 4.9], [8.91, 1.71, 3.56], [7.41, 3.86, 7.57], [5.21, 1.77, 4.18], [5.77, 0.69, 9.68], [5.47, 10.0, 7.37], [10.92, 10.57, 10.83], [8.4, 8.08, 0.05], [8.54, 3.01, 5.66], [8.94, 10.04, 7.09], [3.22, 5.08, 7.16], [4.13, 8.56, 0.88], [1.35, 0.79, 6.57], [10.93, 2.61, 4.81], [0.06, 5.54, 5.02], [3.23, 2.06, 2.5], [0.85, 5.46, 9.09], [7.88, 0.97, 7.6], [10.06, 7.23, 9.7], [5.63, 5.87, 1.56], [7.66, 5.89, 9.06], [5.38, 5.03, 8.41], [3.95, 10.52, 10.62], [6.83, 3.66, 10.0], [2.56, 8.73, 3.95], [8.46, 11.02, 10.82], [3.06, 10.75, 5.39]], "P": [[3.89, 2.31, 3.8], [5.35, 8.89, 6.38], [0.29, 5.51, 3.55], [6.88, 4.64, 8.88], [0.58, 9.47, 0.01], [8.44, 0.01, 6.62], [1.05, 2.27, 10.16], [1.94, 0.58, 5.23], [6.41, 4.73, 2.07], [4.47, 4.31, 7.3], [4.99, 4.99, 4.52], [8.71, 4.25, 6.69], [1.53, 4.64, 10.12], [9.69, 0.01, 0.28], [9.73, 7.49, 11.13], [7.05, 10.1, 4.37], [9.56, 2.05, 4.85], [4.59, 9.04, 10.91], [5.39, 11.31, 10.91], [9.2, 5.85, 2.08], [2.59, 9.18, 5.36]]}}, "density": {"method": "The volume that VASP's r²SCAN+rVV10 gave after the learned potential's quench.", "known_error": "It was 4% from the measured density (root mean square) in 45 oxide glasses and dense films.", "g_per_cm3": 2.97}, "thermal_conductivity": {"method": "Calculated by the harmonic theory of Allen and Feldman, in r²SCAN+rVV10 without spin, by our plane-wave PAW DFT code. That relaxed the cell's atoms again at its volume, to 0.003 eV/Å, and found its force constants by perturbation theory, at 500 eV and Γ. They were interpolated to 4×4×4 wavevectors, with the long-ranged forces of the Born charges. A mode's diffusivity sums its couplings to the others by the heat flux, and we gave that sum's delta function a Gaussian's standard deviation of 1.2 meV, which is four spacings of the lower half of the modes. The modes have Bose–Einstein statistics, and the structure is frozen at every temperature. Anharmonicity, the long free paths of sound waves, any electrons' heat and a film's interfaces are left out.", "known_error": "It usually reads low, and it failed its check on films. For about 55 bulk oxide glasses at room temperature, it gave a median 0.8 of the measured value, and 0.65 to 1.1 for eight in ten. About a quarter of those were measured as diffusivities, which we multiplied by our own heat capacities. For 19 oxide and nitride films the median was 0.8 too, but that range was 0.5 to 1.6, and it predicted the changes between one laboratory's films no better than assuming none. In–Zn and In–Ga–Zn oxides read 0.45 to 0.75, and no oxide of Hf or Zr could be checked. Other temperatures are nearly unchecked, and the cold values can be much lower still, as Si₃N₄'s was at 100 K.", "at_300_k_w_per_m_k": 0.41, "along_x_y_and_z_at_300_k_w_per_m_k": [0.411, 0.408, 0.411], "by_temperature_w_per_m_k": {"100 K": 0.299, "150 K": 0.346, "200 K": 0.374, "250 K": 0.395, "300 K": 0.41, "400 K": 0.434, "500 K": 0.45, "600 K": 0.461}}, "dielectric_response": {"method": "Perturbation theory in r²SCAN+rVV10 by our DFT code, on a shifted 2×2×2 mesh, with the ions' part from the harmonic modes at Γ. One soft mode can dominate that part in a cell.", "known_error": "These weren't themselves checked against measurements. In 356 oxide cells both constants were a median 2% above those of a method in VASP, whose static constant erred by about 25% against measured oxides. That one was 1.6 to 1.8 times too high for five of nine films with much La or Zr, and only 0.4 to 0.6 of the four highest measured constants, those of Nb₂O₅, SrTa₂O₆, LaLuO₃ and a bismuth borate.", "electronic_dielectric_constant": 2.38, "static_dielectric_constant": 6.84, "mean_born_charges_e": {"Ba": 2.65, "K": 1.23, "Na": 1.1, "O": -1.49, "P": 3.23}}, "run_times": ["r²SCAN+rVV10 relaxation, perturbation theory with a field and Allen–Feldman sums in our DFT code (101 atoms): 544 s on 16 vCPUs (AMD EPYC)."]}